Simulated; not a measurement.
{"formula": "Sr6Br5Cl7", "space_group": "Amm2", "property": "spin–orbit splittings at the band edges", "method": {"name": "r²SCAN with spin–orbit coupling", "program": "dft", "known_error": "In our tests on 11 semiconductors with no atom heavier than tellurium, r²SCAN's split-off energies were typically 5% under the measured ones (in Carrier and Wei, arXiv:cond-mat/0403409), while its gaps are usually too narrow, and its spin splittings have had only one test against measurement (Sakano et al., arXiv:1205.3005)."}, "notes": ["The bands, and so the gap, were made self-consistent with spin–orbit coupling, with no atom moved.", "The remaining notes are on the crystal's structure and ground state.", "The gap of a halide in r²SCAN+rVV10 is typically 25 to 35% too narrow, by our tests."], "values": {"r²SCAN_gap_without_the_coupling_eV": 5.54, "r²SCAN_gap_with_the_coupling_eV": 5.51, "valence_top_at": "Γ", "conduction_bottom_at": "Γ", "valence_spin_splitting_meV": 0, "valence_spin_splitting_coefficient_α_eV_Å": "under 0.05", "conduction_spin_splitting_meV": 0, "conduction_spin_splitting_coefficient_α_eV_Å": "under 0.05"}, "structure": {"cell": {"a": 13.592, "b": 9.344, "c": 9.966}, "sites": [["Sr", "2a", 0, 0, 0], ["Sr", "2b", 0.5, 0, 0.485], ["Sr", "4c", 0.1619, 0, 0.4815], ["Sr", "4c", 0.3329, 0, 0.9832], ["Br", "2a", 0, 0, 0.691], ["Br", "4c", 0.3305, 0, 0.6813], ["Br", "4c", 0.332, 0, 0.2858], ["Cl", "2a", 0, 0, 0.2926], ["Cl", "4e", 0.5, 0.1931, 0.9833], ["Cl", "8f", 0.1656, 0.1936, 0.9895]], "relaxed_in": "r²SCAN+rVV10", "starting_structure": "a calculated one from the Alexandria database"}, "ground_state": {"method": "r²SCAN+rVV10", "program": "dft", "energy_above_hull_meV_per_atom": 103, "magnetic_order": "none"}, "notes_on_the_results": {"notes": ["Without the coupling, neither edge is a threefold level that lies clear of the other bands, so no split-off energy is given.", "Spins at the valence edge: the band's two branches lie within 1 meV of each other. Near Γ they have no splitting that is linear in k, or one with a coefficient under 0.05 eV Å. The fit gives about 0.043, which is too small to be resolved here.", "Spins at the conduction edge: the band's two branches lie within 1 meV of each other. Near Γ they have no splitting that is linear in k, or one with a coefficient under 0.05 eV Å."]}, "run_times": {"this_property": ["r²SCAN single point, 2 runs (18 atoms): 15 s (16 k-points) and 41 s (64 k-points) on 4 vCPUs (Intel Xeon).", "r²SCAN single point with band energies (18 atoms, 16 k-points, bands at 46 k-points): 17 s on 16 vCPUs (Intel Xeon).", "r²SCAN single point with band energies (18 atoms, 16 k-points, bands at 5 k-points): 19 s on 4 vCPUs (Intel Xeon).", "r²SCAN+SOC single point with band energies (18 atoms, 16 k-points, with a search for the band edges over many further k-points): 4.0 min on 16 vCPUs (Intel Xeon).", "Together these used 73 vCPU-minutes."]}}